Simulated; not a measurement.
{"formula": "KLuNiO3", "space_group": "Cmcm", "property": "effective masses", "method": {"name": "r²SCAN+U without spin–orbit coupling or phonons, as the bare bands' conductivity masses, averaged over each edge's carriers at 300 K", "program": "The DFT code and BoltzTraP2 26.3.1"}, "notes": ["A carrier's mass is the harmonic mean over directions.", "The distance to the next band is the least at one k-point, among the states within 0.1 eV of the edge.", "The masses are averaged over magnetic domains.", "r²SCAN puts lutetium's filled 4f level too high, so it may form the valence top here or mix into it, where a real crystal's doesn't.", "The moments are held in their order, which a real crystal may have lost at 300 K. Another order, even of nearly the same energy, can halve or double a heavy mass.", "These masses can depend strongly on the U, and with the same U two codes differed by a quarter in one of our tests. Real carriers in such a crystal may hop as small polarons, which are left out.", "The remaining notes are on the crystal's structure and ground state.", "In our tests on oxides of divalent Mn or Ni, the gap in r²SCAN with a U was mostly too narrow, by up to 1.8 eV.", "r²SCAN+U can choose the wrong magnetic order, or give one to a crystal that really has none."], "caution": "Some of these results are doubtful; see the notes after them.", "values": {"electron_mass_mₑ": 8.0, "electron_masses_by_direction_mₑ": {"along a": 3.6, "along c": 19, "along b": 21}, "electron_density_of_states_mass_mₑ": 9.1, "effective_density_of_conduction_states_at_300_K_per_cm3": 6.9e+20, "distance_to_the_next_conduction_band_of_its_spin_eV": 0.0, "hole_mass_mₑ": 3.2, "hole_masses_by_direction_mₑ": {"along c": 1.6, "along b": 5.9, "along a": 7.1}, "hole_density_of_states_mass_mₑ": 3.5, "effective_density_of_valence_states_at_300_K_per_cm3": 1.6e+20, "distance_to_the_next_valence_band_of_its_spin_eV": 0.11}, "structure": {"cell": {"a": 3.401, "b": 12.431, "c": 8.915}, "sites": [["K", "4c", 0, 0.293, 0.25], ["Lu", "4a", 0, 0, 0], ["Ni", "4c", 0, 0.5662, 0.25], ["O", "4c", 0, 0.9741, 0.25], ["O", "8f", 0, 0.3889, 0.5455]], "relaxed_in": "r²SCAN+U (U = 2.4 eV on Ni)", "starting_structure": "a calculated one from the Open Quantum Materials Database"}, "ground_state": {"method": "r²SCAN+U", "program": "dft", "energy_above_hull_meV_per_atom": 186, "magnetic_order": "antiferromagnetic"}, "notes_on_the_results": {"notes": ["The magnetic cell is twice as large as the crystal's primitive cell. That folds the bands, so the next band can be the same one, brought from another wavevector."], "on_the_method": {"known_error": "We have no test on magnets or on bands as narrow as its electrons' and holes', whose masses depend strongly on the functional and the U, and whose real carriers often hop as small polarons."}}, "run_times": {"this_property": ["r²SCAN+U single point with band energies, 8 runs (24 atoms, 120 k-points, spin-polarised): from 48 s (bands at 146 k-points) to 2.0 min (bands at 160 k-points) on 16 vCPUs, summing to 11 min.", "BoltzTraP2, band interpolation and Boltzmann transport (24 atoms, 20 bands, 561 irreducible k-points): 8 s on 4 vCPUs (Intel Xeon).", "Together these used 2.9 vCPU-hours."]}}